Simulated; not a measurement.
{"formula": "Ni3PdTe8", "space_group": "C2/m", "property": "Bader charges", "method": {"name": "r²SCAN+rVV10, with Bader's analysis of the density", "program": "our DFT code", "known_error": "In our tests on over 100 crystals, our DFT code's and VASP's mean charges of an element differed by 0.01 e in the median, and by about 0.3 e at most, in perchlorates, where our DFT code's match a calculation with all the electrons."}, "notes": ["A Bader charge is not an oxidation state: in a salt it's usually smaller, and in an alloy it also counts how the atoms share the space.", "Our own script averages the atoms' charges, and gives any maximum of the density on a bond between two like atoms of a non-metal or metalloid to those atoms.", "Electrons between the atoms, as in an electride, count as an atom's unless the density has a maximum there.", "The values leave out spin–orbit coupling."], "structure": {"cell": {"a": 13.18, "b": 7.632, "c": 7.312, "beta": 127.26}, "sites": [["Ni", "2a", 0, 0, 0], ["Ni", "4e", 0.25, 0.25, 0], ["Pd", "2b", 0, 0.5, 0], ["Te", "4i", 0.2445, 0, 0.2305], ["Te", "4i", 0.2473, 0, 0.763], ["Te", "8j", 0.0064, 0.2407, 0.7629]], "relaxed_in": "r²SCAN+rVV10", "starting_structure": "a calculated one from the Alexandria database"}, "values": {"mean_charges_e": {"Ni": 0.08, "Pd": -0.19, "Te": -0.01}, "mean_basin_volumes_Å3": {"Ni": 12.3, "Pd": 17.4, "Te": 29.8}}, "ground_state": {"method": "r²SCAN+rVV10", "program": "our DFT code", "energy_above_hull_meV_per_atom": 40, "magnetic_order": "none"}, "notes_on_the_results": {"notes": ["The remaining notes are on the crystal's structure and ground state.", "The crystal's structure is within 0.1 Å of space group R-3m."]}, "run_times": {"this_property": ["Our DFT code, r²SCAN+rVV10 single point with Bader charges (12 atoms, 336 k-points): 34 s on 16 vCPUs (Intel Xeon)."]}}